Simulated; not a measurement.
{"formula": "Ca2Cu6P5", "space_group": "I4/mmm", "property": "electric field gradients and quadrupole couplings", "method": {"name": "r²SCAN", "program": "dft", "known_error": "In our tests on 74 crystals, 83 quadrupole couplings of various elements lay typically 10% from the measured ones, and within 25% four times in five, though small ones can be far off."}, "notes": ["The gradients are for atoms at rest. Vzz is the tensor's principal value of largest size. A coupling is the size of eQVzz/h, for the isotope's tabulated quadrupole moment Q (Stone, IAEA, INDC(NDS)-0833, 2021). A site's number counts its element's sites in the structure's order."], "caution": "Some of these results are doubtful; see the notes after them.", "structure": {"cell": {"a": 3.984, "c": 24.503}, "sites": [["Ca", "4e", 0, 0, 0.149], ["Cu", "4d", 0, 0.5, 0.25], ["Cu", "8g", 0, 0.5, 0.0536], ["P", "2a", 0, 0, 0], ["P", "4e", 0, 0, 0.3024], ["P", "4e", 0, 0, 0.3944]], "relaxed_in": "r²SCAN", "starting_structure": "a calculated one from the Materials Project"}, "values": {"sites": {"Ca": {"Vzz_1e21_V_per_m2": -0.16, "asymmetry": 0.0, "isotope": "43Ca", "quadrupole_coupling_size_MHz": 0.157, "highest_NQR_line_MHz": 0.034}, "Cu1": {"Vzz_1e21_V_per_m2": -0.38, "asymmetry": 0.0, "Vzz_axis": "along c", "isotope": "63Cu", "quadrupole_coupling_size_MHz": 2.03, "highest_NQR_line_MHz": 1.01}, "Cu2": {"Vzz_1e21_V_per_m2": -1.25, "asymmetry": 0.96, "Vzz_axis": "at right angles to c", "isotope": "63Cu", "quadrupole_coupling_size_MHz": 6.65, "highest_NQR_line_MHz": 3.8}, "P1": {"Vzz_1e21_V_per_m2": -0.12, "asymmetry": 0.0}, "P2": {"Vzz_1e21_V_per_m2": 8.0, "asymmetry": 0.0}, "P3": {"Vzz_1e21_V_per_m2": 8.84, "asymmetry": 0.0}}}, "ground_state": {"method": "r²SCAN", "program": "dft", "energy_above_hull_meV_per_atom": 1, "magnetic_order": "none"}, "notes_on_the_results": {"notes": ["At Cu1, a coarser mesh of k-points changes the gradient by 8%.", "At Cu2, a coarser mesh of k-points changes the gradient by 7%.", "By Löwdin's projections, Cu1's d orbitals hold 9.74 electrons, and dxy + dx²−y² − (dxz + dyz)/2 − dz² is +0.01, with z along the axis of Vzz; Cu2's d orbitals hold 9.74 electrons, and dxy + dx²−y² − (dxz + dyz)/2 − dz² is −0.01, with z along the axis of Vzz. These counts move charge from anions to cations, so they compare only between sites with like neighbours, and to about 0.03 electron. A positive imbalance makes Vzz more positive, but uneven p orbitals, which aren't counted, often outweigh it.", "At Ca, P1, P2 and P3, a coarser mesh of k-points may change the gradient by up to a quarter, or by 0.04 × 10²¹ V/m² where it is small.", "Where the asymmetry is near 1, Vzz's sign and axis say little."]}, "run_times": {"this_property": ["r²SCAN single point with electric field gradients (13 atoms, 1,024 k-points): 12 s on 16 vCPUs (AMD EPYC).", "r²SCAN single point with electric field gradients (13 atoms, 484 k-points): 22 s on 4 vCPUs (AMD EPYC).", "r²SCAN single point (13 atoms, 484 k-points): 40 s on 4 vCPUs (AMD EPYC).", "Together these used 7.3 vCPU-minutes."]}}